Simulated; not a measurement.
{"formula": "BaLaTcN4", "space_group": "P2_1/m", "property": "refractive index and optical absorption", "method": {"name": "r²SCAN by independent particles, moved to HSE06's gap, without excitons, local fields, phonons or spin–orbit coupling", "program": "dft", "known_error": "In our tests on 54 crystals with direct gaps over 1.2 eV, it missed the refractive index measured below the gap by 3% on average, while Abbe numbers were about a quarter too high, and absorption near the edge was often only half the measured."}, "notes": ["r²SCAN misplaces the f levels of La, so the transitions from or to them are unreliable.", "The onsets share the error of HSE06's gap. In our tests on 150 semiconductors to which it gave 1 to 4 eV, HSE06 missed the measured gap by 0.3 eV on average, and was up to about 1 eV too narrow in ionic ones.", "Coordinates of k are in the reciprocal axes of the conventional cell.", "The remaining notes are on the crystal's structure and ground state.", "The gap in r²SCAN is typically 20 to 30% too narrow, by our tests."], "values": {"refractive_index_at_long_wavelengths": 2.46, "electronic_permittivity": 6.05, "refractive_index_at_589_nm": 2.62, "refractive_index_at_589_nm_by_polarisation": {"along b": 2.57, "nearly perpendicular to the ab plane": 2.57, "at 7° from a": 2.71}, "birefringence_at_long_wavelengths": 0.121, "birefringence_at_589_nm": 0.143, "abbe_number": 11, "onset_of_direct_absorption_at_1_per_μm_eV": 2.99, "onset_above_band_gap_eV": 0.15, "onset_of_direct_absorption_at_10_per_μm_eV": 3.41, "direct_absorption_at_589_nm_per_μm": 0, "efficiency_of_an_ideal_solar_cell_0.5_μm_thick_by_direct_absorption_percent": 4.7}, "structure": {"cell": {"a": 6.176, "b": 5.883, "c": 7.469, "beta": 106.98}, "sites": [["Ba", "2e", 0.2155, 0.25, 0.4274], ["La", "2e", 0.28, 0.25, 0.9472], ["Tc", "2e", 0.7402, 0.25, 0.8202], ["N", "2e", 0.9195, 0.25, 0.0549], ["N", "2e", 0.9245, 0.25, 0.6717], ["N", "4f", 0.4469, 0.5076, 0.2158]], "relaxed_in": "r²SCAN", "starting_structure": "a calculated one from the Alexandria database"}, "ground_state": {"method": "r²SCAN", "program": "dft", "energy_above_hull_meV_per_atom": 0, "magnetic_order": "none"}, "notes_on_the_results": {"notes": ["Every transition is moved up by 0.65 eV, which makes the least direct gap 2.88 eV, as in HSE06. The band gap in HSE06 is 2.84 eV, and without phonons nothing is absorbed between the two.", "The transition across r²SCAN's least direct gap, at a point near k = (0.27, 0, −0.02), is weak: its Kane energy 2|p|²/m is 0.01 eV, as a mean over polarisations. The first transition at that point whose mean Kane energy is 1 eV or more lies 1.16 eV higher.", "Some polarisation reaches 1 per μm at 2.94 eV, and at 3.20 eV all of them do, a spread of 0.27 eV. The first polarisation lies along c and the last along a, 71° apart.", "Up to 10 eV, the mean ε₂, smoothed by 0.1 eV, has peaks of 6.7 at 4.5 eV, 6.9 at 5.3 eV and 7.4 at 7.2 eV.", "Sunlight (AM1.5G) offers 2.8 mA/cm² above the band gap of 2.84 eV, of which a film 500 nm thick on a mirror, with no reflection at its front, absorbs 2.0. With only the radiative loss of a perfect absorber with that gap, a film's efficiency would be 4.7%."]}, "run_times": {"this_property": ["HSE06 single point with band energies (14 atoms, 40 k-points, bands at 8 k-points): 27 s on 16 vCPUs (Intel Xeon).", "r²SCAN single point with independent-particle optics (14 atoms, 72 k-points, 36-point k-mesh for the optics, 152 bands, k·p interpolation between the k-points): 2.8 min on 4 vCPUs (Intel Xeon).", "r²SCAN single point with independent-particle optics (14 atoms, 72 k-points, 1 k-point for the optics, 67 empty bands): 71 s on 4 vCPUs (Intel Xeon).", "Together these used 23 vCPU-minutes."]}}